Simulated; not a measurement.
{"formula": "BaSi7N10", "space_group": "Pc", "property": "Seebeck coefficient against doping and temperature", "of": {"carriers": "electrons"}, "method": {"name": "Boltzmann equation at a constant relaxation time, on r²SCAN's bands with spin–orbit coupling", "program": "The DFT code and BoltzTraP2 26.3.1"}, "notes": ["BoltzTraP2 interpolated the bands from 183 k-points that symmetry leaves distinct, and misses further points near the edges by about 1 meV.", "Each mass is that of one parabolic band with as many electrons and the same conductivity or Seebeck coefficient.", "The values without an axis are for grains of all orientations side by side. In so low a symmetry the axes are the conductivity's principal ones, which are found anew at each doping and temperature.", "While one sign of carrier conducts, the coefficient depends on how the relaxation time changes with energy, and not on its length. The second set of values has scattering in proportion to the density of states, which in doped crystals missed measurements by more, nearly always falling short, and sometimes had the wrong sign.", "The highest power factor is sought among the dopings of 10¹⁷ to 10²¹ per cm³ that give the coefficient the carriers' own sign, and leave the Fermi level within 0.5 eV of the gap.", "Doping only moves the Fermi level in the static crystal's bands, which is crude at 10²¹ per cm³. Phonon drag and polarons are left out, and whether the crystal can be so doped or so heated isn't calculated.", "The remaining notes are on the crystal's structure and ground state.", "The gap in r²SCAN is typically 20 to 30% too narrow, by our tests."], "caution": "Some of these results are doubtful; see the notes after them.", "structure": {"cell": {"a": 6.873, "b": 6.718, "c": 9.626, "beta": 106.22}, "sites": [["Ba", "2a", 0.0003, 0.0947, 0.0009], ["Si", "2a", 0.1103, 0.3759, 0.3648], ["Si", "2a", 0.2932, 0.3655, 0.6798], ["Si", "2a", 0.4202, 0.0269, 0.3442], ["Si", "2a", 0.476, 0.3713, 0.9851], ["Si", "2a", 0.603, 0.0276, 0.6563], ["Si", "2a", 0.6635, 0.3814, 0.2888], ["Si", "2a", 0.8508, 0.3939, 0.5996], ["N", "2a", 0.0718, 0.3885, 0.5407], ["N", "2a", 0.2154, 0.159, 0.3417], ["N", "2a", 0.2559, 0.4156, 0.8487], ["N", "2a", 0.3913, 0.1324, 0.6963], ["N", "2a", 0.4616, 0.4629, 0.1487], ["N", "2a", 0.5137, 0.1171, 0.0003], ["N", "2a", 0.6379, 0.1307, 0.307], ["N", "2a", 0.6744, 0.4996, 0.9486], ["N", "2a", 0.8009, 0.1678, 0.6546], ["N", "2a", 0.881, 0.4223, 0.2352]], "relaxed_in": "r²SCAN", "starting_structure": "a calculated one from the Materials Project"}, "values": {"net_doping_per_cm3": [1e+18, 1e+19, 1e+20, 1e+21], "seebeck_coefficient_microvolt_per_K": {"300 K": [-476, -280, -109, -21], "600 K": [-561, -364, -175, -44], "900 K": [-610, -412, -219, -69]}, "seebeck_coefficient_with_scattering_by_density_of_states_microvolt_per_K": {"300 K": [-428, -236, -79, 8], "600 K": [-515, -318, -134, 12], "900 K": [-560, -362, -170, 0]}, "seebeck_coefficient_by_axis_microvolt_per_K": {"best conducting": {"300 K": [-474, -279, -107, -14], "600 K": [-557, -360, -171, -30], "900 K": [-603, -405, -211, -73]}, "second": {"300 K": [-474, -279, -108, -22], "600 K": [-560, -363, -175, -46], "900 K": [-611, -413, -221, -50]}, "third": {"300 K": [-486, -291, -120, -34], "600 K": [-574, -377, -186, -69], "900 K": [-625, -428, -234, -99]}}, "conductivity_over_relaxation_time_1e18_per_ohm_m_s": {"300 K": [0.036, 0.36, 3.5, 24], "600 K": [0.035, 0.35, 3.4, 22], "900 K": [0.032, 0.32, 3.1, 20]}, "conductivity_over_relaxation_time_by_axis_1e18_per_ohm_m_s": {"best conducting": {"300 K": [0.052, 0.52, 5.0, 30], "600 K": [0.048, 0.48, 4.7, 28], "900 K": [0.043, 0.43, 4.1, 25]}, "second": {"300 K": [0.043, 0.43, 4.1, 29], "600 K": [0.041, 0.4, 3.9, 27], "900 K": [0.037, 0.37, 3.6, 25]}, "third": {"300 K": [0.015, 0.15, 1.6, 12], "600 K": [0.015, 0.15, 1.6, 12], "900 K": [0.015, 0.15, 1.5, 12]}}, "fermi_level_above_the_conduction_band_bottom_eV": {"300 K": [-0.08, -0.02, 0.08, 0.38], "600 K": [-0.21, -0.09, 0.06, 0.36], "900 K": [-0.37, -0.19, 0.01, 0.33]}, "conductivity_mass_in_electron_masses": {"300 K": [0.78, 0.78, 0.79, 1.2], "600 K": [0.81, 0.81, 0.83, 1.3], "900 K": [0.88, 0.89, 0.92, 1.4]}, "seebeck_mass_in_electron_masses": {"300 K": [0.87, 0.87, 0.86, 0.68], "600 K": [0.84, 0.84, 0.83, 0.73], "900 K": [0.82, 0.82, 0.81, 0.78]}, "highest_power_factor_over_relaxation_time_1e10_W_per_m_K2_s": {"300 K": 4.3, "600 K": 10, "900 K": 16}, "doping_at_that_power_factor_per_cm3": {"300 K": 6e+19, "600 K": 1e+20, "900 K": 2e+20}, "seebeck_coefficient_at_that_power_factor_microvolt_per_K": {"300 K": -138, "600 K": -155, "900 K": -165}, "gap_of_these_bands_eV": 4.49}, "ground_state": {"method": "r²SCAN", "program": "dft", "energy_above_hull_meV_per_atom": 0, "magnetic_order": "none"}, "notes_on_the_results": {"notes": ["The bands have a gap of 4.49 eV, against a gap of 4.48 eV without spin–orbit coupling.", "Within 0.3 eV of their bottom, the conduction bands have minima at Γ (one valley)."], "on_the_method": {"known_error": "In our only tests with gaps over 1 eV in r²SCAN, on three oxides and TiCoSb, whose gaps reach 2.2 eV, it fell short of all 14 measured coefficients, typically by a third."}}, "run_times": {"this_property": ["r²SCAN+SOC single point with band energies, 3 runs (36 atoms, 24 k-points): from 79 s (bands at 32 k-points) to 4.3 min (bands at 147 k-points) on 16 vCPUs (AMD EPYC), summing to 8.2 min.", "BoltzTraP2, band interpolation and Boltzmann transport (36 atoms, 36 bands, 183 irreducible k-points): 9 s on 4 vCPUs (AMD EPYC).", "BoltzTraP2, band interpolation and search for valleys (36 atoms, 36 bands, 183 irreducible k-points): 3 s on 4 vCPUs (AMD EPYC).", "Together these used 2.2 vCPU-hours."]}}